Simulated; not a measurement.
{"formula": "Ni2Co3Te3O16", "space_group": "Cm", "property": "effective masses", "method": {"name": "r²SCAN+U without spin–orbit coupling or phonons, as the bare bands' conductivity masses, averaged over each edge's carriers at 300 K", "program": "The DFT code and BoltzTraP2 26.3.1"}, "notes": ["A carrier's mass is the harmonic mean over directions.", "The distance to the next band is the least at one k-point, among the states within 0.1 eV of the edge.", "A density-of-states mass is that of one band with both spins which would hold as many carriers.", "Spin–orbit coupling on its heavy atoms can change the masses markedly.", "The moments are held in their order, which a real crystal may have lost at 300 K. Another order, even of nearly the same energy, can halve or double a heavy mass.", "Values are capped at 50 mₑ. A heavier mass is only rough, and the interpolation's noise can make it far too light.", "These masses can depend strongly on the U, and with the same U two codes differed by a quarter in one of our tests. Real carriers in such a crystal may hop as small polarons, which are left out.", "Coordinates of k are in the reciprocal axes of the conventional cell.", "The remaining notes are on the crystal's structure and ground state.", "In our tests on oxides, the gap in r²SCAN with a U missed measured ones by 0.5 eV on average, and was about as often too wide as too narrow.", "r²SCAN+U can choose the wrong magnetic order, or give one to a crystal that really has none."], "caution": "Some of these results are doubtful; see the notes after them.", "values": {"electron_mass_mₑ": 1.6, "electron_masses_by_direction_mₑ": {"along a": 0.78, "along b": 1.6, "along c": 26}, "electron_density_of_states_mass_mₑ": 1.3, "effective_density_of_conduction_states_at_300_K_per_cm3": 3.7e+19, "conduction_bottom_at": "zone-boundary point k = (1, 0, −0.5)", "distance_to_the_next_conduction_band_of_its_spin_eV": 0.49, "distance_to_the_conduction_bottom_of_the_other_spin_eV": 0.29, "hole_mass_mₑ": 4.2, "hole_masses_by_direction_mₑ": {"along a": 1.7, "along b": 8.9, "along c": "over 50"}, "hole_density_of_states_mass_mₑ": 9.0, "effective_density_of_valence_states_at_300_K_per_cm3": 6.8e+20, "valence_top_at": "zone-boundary point k = (0.5, 0.5, 0)", "distance_to_the_next_valence_band_of_its_spin_eV": 0.12, "distance_to_the_valence_top_of_the_other_spin_eV": 0.11}, "structure": {"cell": {"a": 10.228, "b": 5.91, "c": 9.033, "beta": 90.56}, "sites": [["Ni", "2a", 0, 0, 0], ["Ni", "2a", 0.323, 0, 0.5148], ["Co", "2a", 0.4827, 0, 0.227], ["Co", "4b", 0.065, 0.2487, 0.7269], ["Te", "2a", 0.8153, 0, 0.7287], ["Te", "4b", 0.2332, 0.2489, 0.2321], ["O", "2a", 0.1289, 0, 0.8317], ["O", "2a", 0.1639, 0, 0.3572], ["O", "2a", 0.3037, 0, 0.1091], ["O", "2a", 0.4927, 0, 0.6306], ["O", "2a", 0.6487, 0, 0.8363], ["O", "2a", 0.6591, 0, 0.3463], ["O", "2a", 0.8134, 0, 0.1174], ["O", "2a", 0.9818, 0, 0.6167], ["O", "4b", 0.0784, 0.2531, 0.1202], ["O", "4b", 0.2268, 0.2594, 0.6227], ["O", "4b", 0.3825, 0.2302, 0.3533], ["O", "4b", 0.4145, 0.2774, 0.8463]], "relaxed_in": "r²SCAN+U (U = 2.4 eV on Ni and 2.3 eV on Co)", "starting_structure": "a calculated one from the Alexandria database"}, "ground_state": {"method": "r²SCAN+U", "program": "dft", "energy_above_hull_meV_per_atom": 160, "magnetic_order": "ferrimagnetic"}, "notes_on_the_results": {"notes": ["Holes, whose edge lies at the zone-boundary point k = (0.5, 0.5, 0): 1.66 mₑ along a, 8.90 along b and 660 along c, with a harmonic mean of 4.18. Their density-of-states mass, that of one band with both spins which would hold as many carriers as all their valleys do, is 8.99 mₑ. At the edge's own wavevector, the next band of its spin lies 0.58 eV lower. Among the states within 0.1 eV of the edge, that vertical distance falls to about 0.12 eV. The other spin's edge lies about 0.11 eV lower.", "HSE06 puts the valence top in the other spin, so the holes' masses may differ from these.", "The gap of these bands, 0.39 eV, is well under HSE06's, 1.20, but HSE06 can overstate the gaps of such compounds, so either may be the nearer.", "The real crystal may be a metal, without these band edges.", "The remaining notes are on the crystal's structure and ground state.", "The crystal's relaxation began in space group P1 with 24 atoms in the primitive cell, and ended within 0.03 Å of the higher symmetry of space group Cm.", "In rougher runs, whose k-points may differ, another magnetic order lies only 2.1 meV per Ni or Co atom above the one that is given, and has a gap in r²SCAN+U that is about 0.3 eV wider."], "on_the_method": {"known_error": "We have no test on magnets or on bands as narrow as its holes', whose masses depend strongly on the functional and the U, and whose real carriers often hop as small polarons."}}, "run_times": {"this_property": ["r²SCAN+U single point with band energies, 6 runs (24 atoms, 128 k-points, spin-polarised): from 37 s (bands at 1 k-point) to 4.5 min (bands at 320 k-points) on 16 vCPUs, summing to 14 min.", "BoltzTraP2, band interpolation and Boltzmann transport (24 atoms, 7 bands, 568 irreducible k-points): 5 s on 4 vCPUs (AMD EPYC).", "Together these used 3.6 vCPU-hours."]}}